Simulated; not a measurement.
{"formula": "Sn3SbF9", "space_group": "Pbcm", "property": "spin–orbit splittings at the band edges", "method": {"name": "r²SCAN with spin–orbit coupling", "program": "dft", "known_error": "In our tests on 11 semiconductors with no atom heavier than tellurium, r²SCAN's split-off energies were typically 5% under the measured ones (in Carrier and Wei, arXiv:cond-mat/0403409), while its gaps are usually too narrow, and its spin splittings have had only one test against measurement (Sakano et al., arXiv:1205.3005)."}, "notes": ["The bands, and so the gap, were made self-consistent with spin–orbit coupling, with no atom moved.", "The crystal has an inversion, which with time reversal keeps every level twofold, so no band's spins are split.", "The remaining notes are on the crystal's structure and ground state.", "The gap of a halide in r²SCAN is typically 25 to 35% too narrow, by our tests."], "values": {"r²SCAN_gap_without_the_coupling_eV": 3.9, "r²SCAN_gap_with_the_coupling_eV": 3.88, "valence_top_at": "Γ", "conduction_bottom_at": "Γ", "valence_spin_splitting_meV": 0, "valence_spin_splitting_coefficient_α_eV_Å": 0, "conduction_spin_splitting_meV": 0, "conduction_spin_splitting_coefficient_α_eV_Å": 0}, "structure": {"cell": {"a": 4.699, "b": 9.237, "c": 20.9}, "sites": [["Sn", "4c", 0.056, 0.25, 0], ["Sn", "8e", 0.4845, 0.5138, 0.1206], ["Sb", "4d", 0.0644, 0.7465, 0.25], ["F", "4d", 0.173, 0.4184, 0.25], ["F", "8e", 0.1979, 0.0432, 0.0519], ["F", "8e", 0.2154, 0.172, 0.1854], ["F", "8e", 0.2276, 0.6305, 0.6597], ["F", "8e", 0.3847, 0.1781, 0.5605]], "relaxed_in": "r²SCAN", "starting_structure": "a calculated one from the Materials Project"}, "ground_state": {"method": "r²SCAN", "program": "dft", "energy_above_hull_meV_per_atom": 2, "magnetic_order": "none"}, "notes_on_the_results": {"notes": ["Without the coupling, neither edge is a threefold level that lies clear of the other bands, so no split-off energy is given."]}, "run_times": {"this_property": ["r²SCAN+SOC single point with band energies (52 atoms, 12 k-points, with a search for the band edges over many further k-points): 61 s on 16 vCPUs (AMD EPYC)."]}}